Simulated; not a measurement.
{"formula": "Y2AlGe2", "space_group": "Immm", "property": "relaxed structure and formation energy", "method": {"name": "r²SCAN", "program": "dft", "known_error": "On alloys and other crystals with few anions or none in our tests, it missed measured formation enthalpies by 0.05 eV per atom and volumes by 1.5% on average. Its competing phases and elements may have used any of our builds. Put on one zero, their energies agreed within 0.13 meV per atom in nine of ten, but about one magnetic run in fifty ended in another state."}, "notes": ["A learned potential took the relaxation's first steps, and DFT finished it. No distortion of lower symmetry was looked for, except any that an order of spins or orbitals brings, so the crystal may be unstable against one.", "The hull is built from a list of measured and predicted phases of these elements, in the same method. Most of those were relaxed by a learned potential and then loosely by DFT, which in a few left the potential's cell as it was.", "In our tests the cohesive energies of 22 transition metals missed by 0.4 eV per atom on average, and a compound carries its elements' errors in proportion.", "The states at the Fermi level are averaged over about 0.1 eV.", "The formation energy is relative to hcp Y (ferromagnetic in r²SCAN, unlike the real metal; the moments lower that metal by about 40 meV per Y atom), fcc Al and diamond Ge."], "structure": {"cell": {"a": 4.092, "b": 5.986, "c": 8.717}, "sites": [["Y", "4i", 0, 0, 0.2882], ["Al", "2b", 0, 0.5, 0.5], ["Ge", "4g", 0, 0.2832, 0]], "relaxed_in": "r²SCAN", "before_relaxation": {"source": "a calculated one from the Alexandria database", "space_group": "Immm", "cell": {"a": 4.063, "b": 6.152, "c": 8.687}, "sites": [["Y", "4i", 0, 0, 0.287], ["Al", "2b", 0, 0.5, 0.5], ["Ge", "4g", 0, 0.2834, 0]]}}, "values": {"formation_energy_eV_per_atom": -0.82, "energy_above_hull_meV_per_atom": 5, "cohesive_energy_eV_per_atom": 4.74, "band_gap_eV": 0.0, "states_at_fermi_level_per_eV_per_atom": 0.5, "unenhanced_sommerfeld_coefficient_mJ_per_K2_per_mol_of_atoms": 1.17, "density_g_per_cm3": 5.44, "volume_Å3_per_atom": 21.35, "magnetic_order": "none", "dimensions_of_bonding": 3, "is_polar": false, "nearest_neighbours_Å": {"Ge–Ge": 2.6, "Al–Ge": 2.66, "Y–Ge": 3.03}, "neighbours": {"Y": "6 Ge (2 at 3.03 and 4 at 3.05 Å), 4 Al (2 at 3.24 and 2 at 3.52 Å) and 5 Y at 3.69 Å", "Al": "4 Ge at 2.66 Å and 8 Y (4 at 3.24 and 4 at 3.52 Å)", "Ge": "1 Ge at 2.60 Å, 2 Al at 2.66 Å and 6 Y (2 at 3.03 and 4 at 3.05 Å)"}, "lowest_mixture_of_other_formulas": [{"formula": "YAlGe", "space_group": "Cmcm", "share_of_atoms": 0.6, "formation_energy_eV_per_atom": -0.724, "structure_is_from": "the Materials Project"}, {"formula": "YGe", "space_group": "Cmcm", "share_of_atoms": 0.4, "formation_energy_eV_per_atom": -0.977, "structure_is_from": "the Materials Project"}], "energy_above_that_mixture_meV_per_atom": 5}, "notes_on_the_results": {"notes": ["Another structure of this formula, one built by analogy in space group C2/c, lies 8 meV per atom above the crystal.", "The relaxed crystal is itself among the listed phases, one built by analogy with a form of Y₂AlSi₂.", "No lower state came from starting with parallel or opposed spins."]}, "run_times": {"relaxation_and_ground_state": ["The learned potential PET-MAD, first guess at the structure, which DFT may not use (5 atoms): 18 s on 4 vCPUs (AMD EPYC).", "r²SCAN single point, 9 runs: from 7 s (5 atoms, 96 k-points, spin-polarised) to 16 s (5 atoms, 864 k-points) on 4 vCPUs (AMD EPYC), summing to 96 s.", "r²SCAN single point, 2 runs (10 atoms, 144 k-points, spin-polarised, light settings): 6 to 7 s each on 16 vCPUs (AMD EPYC).", "r²SCAN relaxation (5 atoms, 432 k-points, 6 steps): 14 s on 4 vCPUs (AMD EPYC).", "r²SCAN single point with band energies (5 atoms, 576 k-points, bands at 331 k-points): 18 s on 4 vCPUs (AMD EPYC).", "Together these used 13 vCPU-minutes."]}}